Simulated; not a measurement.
{"formula": "ZnInCrSe4", "space_group": "Imma", "property": "magnetic ordering temperature, exchange couplings and magnons", "method": {"name": "r²SCAN fit to collinear orders' energies, with a classical Monte Carlo", "program": "The DFT code and UppASD 6.0.2", "known_error": "On insulators in our tests, it came within a quarter of the measured ordering temperature for 8 of 17, and was mostly too high."}, "notes": ["The couplings are from the energies of collinear orders, with the relaxed crystal held. 14 runs were made, in cells of up to 28 atoms. The k-meshes have 18 to 27 points.", "The magnons are from linear spin-wave theory without anisotropy.", "The Curie–Weiss temperature is much rougher than an ordering temperature, and can have the wrong sign where couplings compete.", "A coupling's neighbours are the number of such pairs that an atom of its first site has, on average.", "With the same couplings, quantum spins S would have mean-field and Curie–Weiss temperatures (S + 1)/S times as large as these classical ones.", "For Cr, Mn, Fe and Ni, r²SCAN's couplings are about 1.2 to 2.2 times too strong (judging by Alaei et al., arXiv:2504.15764). Classical spins order too low, which partly hides that in the temperature.", "The remaining notes are on the crystal's structure and ground state.", "r²SCAN can choose the wrong magnetic order, or give one to a crystal that really has none."], "caution": "Some of these results are doubtful; see the notes after them.", "values": {"neel_temperature_K": 61, "mean_field_temperature_K": 117, "curie_weiss_temperature_K": 42, "model_keeps_the_order": true, "magnon_bandwidth_meV": 40, "fastest_magnon_speed_km_per_s": 5.4, "slowest_magnon_speed_km_per_s": 2.2, "mean_spins_with_what_they_induce_μB": {"Cr": 3.0}, "chief_couplings": [{"pair": "Cr–Cr", "distance_Å": 3.82, "neighbours": 2, "spins": "parallel", "J_meV": 12.6}, {"pair": "Cr–Cr", "distance_Å": 6.68, "neighbours": 4, "spins": "opposed", "J_meV": -1.1}, {"pair": "Cr–Cr", "distance_Å": 7.64, "neighbours": 2, "spins": "parallel", "J_meV": -1.5}, {"pair": "Cr–Cr", "distance_Å": 7.69, "neighbours": 4, "spins": "opposed", "J_meV": -1.1}, {"pair": "Cr–Cr", "distance_Å": 7.69, "neighbours": 2, "spins": "parallel", "J_meV": -0.8}, {"pair": "Cr–Cr", "distance_Å": 7.69, "neighbours": 4, "spins": "opposed", "J_meV": -0.27}]}, "structure": {"cell": {"a": 7.636, "b": 7.681, "c": 10.932}, "sites": [["Zn", "4e", 0, 0.25, 0.6231], ["In", "4a", 0, 0, 0], ["Cr", "4c", 0.25, 0.25, 0.25], ["Se", "8h", 0, 0.0223, 0.2505], ["Se", "8i", 0.2474, 0.25, 0.0161]], "relaxed_in": "r²SCAN", "starting_structure": "a calculated one from the Alexandria database"}, "ground_state": {"method": "r²SCAN", "program": "dft", "energy_above_hull_meV_per_atom": 43, "magnetic_order": "antiferromagnetic"}, "notes_on_the_results": {"notes": ["They are fitted to E = −Σ J e·e over pairs of unit vectors, so a positive J favours parallel spins. There are 6 couplings, out to 7.7 Å, which take in those of longer bonds. The fit misses the energies by 0.34 meV per spin, where those energies span 31 meV per spin. So large a misfit could hide weak couplings that matter, so the results are rough.", "All of one atom's couplings add up to: Cr +30.3 meV. In such a sum each counts as positive where it favours this order. In the model, parallel spins lie 9.7 meV per spin above this order, with the structure held.", "In the model this order is stable against every small turn, so no spiral, canting or other order lies lower.", "The remaining notes are on the crystal's structure and ground state.", "Without a U, the gap in r²SCAN of a compound with moments on an open d shell can be several times too narrow."]}, "run_times": {"this_property": ["r²SCAN single point, 12 runs (28 atoms, spin-polarised): from 11 s (3×3×3 k-mesh) to 23 s (18 k-points) on 16 vCPUs (AMD EPYC), summing to 2.9 min.", "r²SCAN single point, 2 runs (14 atoms, 3×3×3 k-mesh, spin-polarised): 19 to 21 s each on 4 vCPUs (AMD EPYC).", "UppASD, classical Heisenberg Monte Carlo temperature scan with the model's ground state and spin waves (4 spins and 36 couplings per cell, supercells of some thousands of spins): 16 s on 16 vCPUs (Intel Xeon).", "Together these used 53 vCPU-minutes."]}}